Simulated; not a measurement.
{"formula": "InGeTe3", "space_group": "R-3", "property": "point defect", "of": {"defect": "N on Te's site"}, "method": {"name": "r²SCAN+rVV10 supercell at one k-point, searched from several starting structures in PBEsol, corrected for its size, and set against HSE06's band edges", "program": "VASP 6.6.1, with our DFT code for the band edges and the permittivity, and pydefect 0.10.1 for the correction", "known_error": "Twenty-four acceptors' levels were 0.26 eV from measured ones on average, and mostly too deep; formation energies were 0.5 eV off for Schottky and Frenkel pairs, nearly all in halides, and a like calculation of neutral oxygen vacancies was 0.8 eV off."}, "notes": ["Charges from +1 to −1 were calculated, in a supercell of 50 atoms whose images lie 10.9 Å apart. There, at one mean-value k-point, away from Γ, VASP relaxed ten defect structures with PBEsol, and then, with r²SCAN+rVV10, the best at each charge that the defect held. A relaxation stops, often at its first step in the second functional, once it is predicted to gain under 4 meV more in the first or 8 meV in the second, and that gain is counted. One that runs out of steps may have up to 50 meV left. The size correction (after Kumagai and Oba) uses a static permittivity of 10 to 22 by axis.", "N₂ is taken as no richer than at 1000 K and 1 bar, and all else is at 0 K.", "The remaining notes are on the crystal's structure and ground state.", "Without spin–orbit coupling, a narrow gap in r²SCAN+rVV10 of a compound of Sb, Te, Hg or Tl can be too wide as well as too narrow.", "With spin–orbit coupling a gap in r²SCAN+rVV10 is usually too narrow, so it needn't be nearer the real one than the gap without."], "caution": "Some of these results are doubtful; see the notes after them.", "values": {"host_band_gap_eV": 1.15, "stable_charges": [1, -1], "further_charges_may_be_stable": true, "transition_levels": [{"charges": "+1/-1", "above_valence_band_eV": 0.1, "below_conduction_band_eV": 1.05}], "formation_energy_with_fermi_level_at_valence_band_top_eV": {"+1": 3.5, "-1": 3.69}, "formation_energy_with_fermi_level_in_mid_gap_eV": 3.12, "growth_for_these_energies": {"favours_the_defect": "most", "chemical_potentials_from_elements_at_0_K_eV": {"N": -1.03, "Te": -0.19}, "in_equilibrium_with": ["elemental Ge", "N₂ gas at 1000 K and 1 bar", "solid In₂Te₃ from our own calculations"]}}, "structure": {"cell": {"a": 7.144, "c": 21.591}, "sites": [["In", "6c", 0, 0, 0.1664], ["Ge", "6c", 0, 0, 0.4442], ["Te", "18f", 0.0012, 0.348, 0.4119]], "relaxed_in": "r²SCAN+rVV10", "starting_structure": "a calculated one from the Open Quantum Materials Database"}, "ground_state": {"method": "r²SCAN+rVV10", "program": "our DFT code", "energy_above_hull_meV_per_atom": 0, "magnetic_order": "none"}, "notes_on_the_results": {"notes": ["Aligned by the mean electrostatic potential, HSE06's valence-band top lies 0.18 eV below r²SCAN+rVV10's, and its conduction-band bottom 0.11 eV above r²SCAN+rVV10's, whose gap is 0.86 eV with the supercell's settings. These values leave out spin–orbit coupling, which narrows the ground state's gap by 0.16 eV. Unless it is said below, a deep level stays put while those edges move, so its depth changes by that edge's shift.", "The level (+1/−1) takes more than one electron at once, but there the charge 0 lies 0.07 eV higher by a hydrogen-like estimate, so near that a negative U isn't shown.", "At a charge of −1, it has 1 Ge at 1.84 Å and 2 In at 2.23 Å, where Te had 1 Ge at 2.58 Å and 2 In at 3.01 Å, and lies 0.7 Å off the site. At a charge of +1, it has 2 Te at 2.09 Å and 1 In at 2.17 Å, where Te had 1 Ge at 2.58 Å and 2 In at 3.01 Å (of which 1 In is now 3.48 Å away and 1 Ge is now 4.42 Å away), and lies 2.7 Å off the site, and one In atom has moved 0.9 Å away from the defect's site.", "The level (+1/−1) lies so near the valence-band top that the charge +1 may not be stable. At a charge of +1 it has moved so far that it is really an interstitial beside a vacancy. Only the nearest neighbours are listed, so longer bonds may be left out."]}, "run_times": {"this_property": ["Our DFT code, r²SCAN single point, 2 runs (10 atoms): 7 s (50 k-points) and 13 s (128 k-points) on 4 vCPUs (AMD EPYC).", "Our DFT code, r²SCAN single point with band energies, 2 runs (10 atoms, 81 k-points): 7 s (bands at 60 k-points) and 8 s (bands at 88 k-points) on 16 vCPUs (AMD EPYC).", "Our DFT code, r²SCAN single point with band energies, 5 runs (10 atoms): from 10 s (81 k-points, bands at 7 k-points) to 23 s (81 k-points, bands at 19 k-points) on 4 vCPUs, summing to 69 s.", "Our DFT code, HSE06 single point with band energies (10 atoms, 4×4×4 k-mesh, bands at 3 k-points): 1.7 min on 16 vCPUs (AMD EPYC).", "Our DFT code, r²SCAN DFPT Γ-point phonons, permittivity and Born charges with their ground state (10 atoms, 81 k-points, 9×9×9 k-mesh for the density and further k-points of its own for the field's response): 2.8 min on 16 vCPUs (AMD EPYC).", "pydefect, finite-size charge corrections, 9 runs: 2 to 3 s each on 4 vCPUs (AMD EPYC), summing to 20 s.", "Its runs, timed or not, include those on the perfect crystal, and any on an element, but not those behind its hull of competing phases."]}}